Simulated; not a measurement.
{"formula": "Sc2Pd2In", "space_group": "P4/mbm", "property": "plasma frequency and Fermi velocity", "method": {"name": "r²SCAN", "program": "The DFT code and BoltzTraP2 26.3.1", "known_error": "In our tests on 28 metals, its plasma frequencies missed the measured ones by 13% in the median and were mostly too high, most of all in the magnets Fe and FeSn, at 1.7 and 2.6 times the measured."}, "notes": ["BoltzTraP2 interpolated the bands from 728 irreducible k-points. The sums over the Fermi surface are at 300 K, without spin–orbit coupling. The plasma frequency is Drude's, unscreened. All electrons are taken to have one mean free path λ, which isn't calculated. Correlations that make electrons heavier are left out."], "values": {"plasma_frequency_eV": 3.42, "rms_fermi_velocity_1e5_m_per_s": 4.51, "resistivity_times_mean_free_path_1e-16_ohm_m2": 20.5, "lowest_plasma_frequency_eV": 2.71, "highest_plasma_frequency_eV": 4.53, "resistivity_times_mean_free_path_along_best_axis_1e-16_ohm_m2": 13.3, "resistivity_times_mean_free_path_along_worst_axis_1e-16_ohm_m2": 28.1}, "structure": {"cell": {"a": 7.518, "c": 3.359}, "sites": [["Sc", "4g", 0.17, 0.67, 0], ["Pd", "4h", 0.3704, 0.8704, 0.5], ["In", "2b", 0, 0, 0.5]], "relaxed_in": "r²SCAN", "starting_structure": "a calculated one from the Alexandria database"}, "ground_state": {"method": "r²SCAN", "program": "dft", "energy_above_hull_meV_per_atom": 0, "magnetic_order": "none"}, "notes_on_the_results": {"notes": ["The plasma frequency is 2.71 eV in the ab plane and 4.53 along c, with a root mean square of 3.42. On their own k-mesh, these sums have 0.42 states per eV and atom at the Fermi level.", "The resistivity times λ is 28.1 × 10⁻¹⁶ Ω m² in the ab plane and 13.3 along c, with a harmonic mean of 20.5."]}, "run_times": {"this_property": ["r²SCAN single point with band energies (10 atoms, 224 k-points, bands at 54 k-points): 17 s on 4 vCPUs (AMD EPYC).", "r²SCAN single point with band energies, 6 runs (10 atoms, 224 k-points): from 9 s (bands at 120 k-points) to 17 s (bands at 728 k-points) on 16 vCPUs (AMD EPYC), summing to 78 s.", "BoltzTraP2, band interpolation and Boltzmann transport, 4 runs (10 atoms, 8 bands): from 5 s (54 irreducible k-points) to 10 s (728 irreducible k-points) on 4 vCPUs (AMD EPYC), summing to 28 s.", "Together these used 24 vCPU-minutes."]}}